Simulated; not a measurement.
{"formula": "Ti3Te4", "space_group": "C2/m", "property": "electron–phonon coupling and superconductivity", "method": {"name": "An attempt at harmonic phonons and their coupling to the electrons by linear response in r²SCAN, without spin–orbit coupling, and then at the isotropic Eliashberg equations, with an assumed μ* of 0.13, the conventional value (arXiv:cond-mat/9604124), which we take at the phonons' root mean square energy", "program": "dft", "known_error": "In our tests on 39 superconductors it gave 0.3 to 5.5 times the measured transition temperature, and typically 1.3 times, on 20 its λ was typically 1.5 times the value inferred from experiment, and a few metals that hardly superconduct, or don't, got transitions of up to 12 K."}, "notes": ["Spin fluctuations are left out, and if they are strong here they would lower the transition, or remove it.", "The second relaxation and the linear response have no dispersion forces.", "The remaining notes are on the crystal's structure and ground state.", "r²SCAN+rVV10 can give a metal moments that are too large, or that the real one lacks, and can choose the wrong order."], "caution": "Some of these results are doubtful; see the notes after them.", "values": {"electron_phonon_coupling_lambda": null, "superconducting_temperature_K": null}, "structure": {"cell": {"a": 14.501, "b": 3.855, "c": 6.981, "beta": 117.95}, "sites": [["Ti", "2a", 0, 0, 0], ["Ti", "4i", 0.2505, 0, 0.298], ["Te", "4i", 0.1091, 0, 0.4516], ["Te", "4i", 0.3635, 0, 0.0312]], "relaxed_in": "r²SCAN+rVV10", "starting_structure": "a calculated one from the Materials Project"}, "ground_state": {"method": "r²SCAN+rVV10", "program": "dft", "energy_above_hull_meV_per_atom": 0, "magnetic_order": "ferrimagnetic"}, "notes_on_the_results": {"notes": ["No value is given. The ground state has moments, which a run in PBEsol didn't keep, and this calculation is of the crystal without them.", "The run's numbers follow all the same. They may be far off.", "The DFT code relaxed the crystal again in r²SCAN, where its volume is 1.2% smaller and its cell's proportions change by 5%. Linear response gave its harmonic phonons and their coupling to the electrons, on a mesh that stands for a supercell 12 Å wide. The electrons' smearing of 0.4 eV, with which the phonons were calculated, can hide a weak charge-density wave. For the sums over the Fermi surface, the phonons and their coupling were interpolated onto a much denser mesh.", "Coupling: λ = 0.37, with 0.63 states per eV per atom at r²SCAN's Fermi level. The phonons that couple have a logarithmic mean of 12.4 meV and a root mean square of 16.4 meV, so λ⟨ω²⟩ = 101 meV². That product goes inversely as the mass of the atoms that move, so it weighs light atoms most, and compares the strength of scattering only between crystals of like masses. The highest phonon is 33.3 meV.", "Phonons under 10.7 meV give half of λ. By wavevector, the 41% of the zone that couples most strongly gives half. The three lowest of the 21 branches give 37%. By the atoms that move, Ti gives 0.14 and Te gives 0.23.", "Transition: the isotropic Eliashberg equations give 0.12 K with an assumed repulsion of μ* = 0.13 at the phonons' root mean square energy, 0.34 K with 0.10 and none down to 0.1 K with 0.16. McMillan's formula gives 0.15 K, and Allen and Dynes's 0.15 K.", "The anisotropic equations, which let the gap vary over the Fermi surface as it can in a clean crystal, and follow the density of states away from the Fermi level, give 0.17 K. At a quarter of that temperature, the middle 90% of the states at the Fermi level have gaps of 0.016 to 0.032 meV, a spread of 67% of their mean. With a transition under 1 K, that spread is unsure, and isn't among the values.", "The coupling makes the electrons 1 + λ = 1.37 times as heavy, and with that their heat capacity over the temperature is γ = 14.33 mJ/(mol K²) per formula unit. The bands alone give a plasma energy of E = 1.8 eV and a Fermi speed of v = 0.22 × 10⁶ m/s, in the mean over directions. Without defects, the London penetration depth is then ħc√(1 + λ)/E = 126 nm. Mitrović's fit gives a superconducting gap of Δ = 0.0188 meV for the isotropic transition, and so a coherence length of ħv/(πΔ(1 + λ)) = 1800 nm.", "With an eighth of the points on the mesh for the Fermi surface, λ comes out 13% higher, and the transition 0.2 K higher. The density of states on the mesh for the Fermi surface is 4% below the converged one, so λ is probably about as much too low. The figure that is given for the states at the Fermi level is the converged one, and not the mesh's. The phonons' own mesh wasn't refined. The phonons were calculated directly at none of the wavevectors that would double the primitive cell, so an instability there could be missed."]}, "run_times": {"this_property": ["r²SCAN single point, 2 runs (7 atoms): 7 s (48 k-points) and 24 s (512 k-points) on 4 vCPUs (AMD EPYC).", "r²SCAN relaxation (7 atoms, 240 k-points, 7 steps): 19 s on 16 vCPUs (AMD EPYC).", "r²SCAN DFPT electron–phonon coupling with its ground state, Boltzmann resistivity and Eliashberg equations (7 atoms, 243 k-points, 9-point q-mesh, 4,608-point fine k- and q-mesh): 98 min on 60 vCPUs (Intel Xeon).", "Together these used 98 vCPU-hours."]}}